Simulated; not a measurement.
{"formula": "TbSeBr", "space_group": "Pmmn", "property": "orbital make-up of the electronic states", "method": {"name": "r²SCAN+rVV10, with Löwdin's projections of the states", "program": "our DFT code", "known_error": "In our tests on 61 crystals, our DFT code and VASP agreed within 0.05 eV on a centre and 1 point on a share nine times in ten, but another choice of orbitals often changes a share by 10 to 60% of itself, and typically moves a centre by 0.1 eV, or by 0.3 for an early metal's d and 0.7 for a metal's p."}, "notes": ["Our DFT code projects the states on free atoms' orbitals, made orthogonal by Löwdin's method, and our own script averages over energy, so counts and shares are approximate.", "A shell's centre is the mean energy of the middle 80% of its filled states, over all its element's atoms, and its marks are the means around their 10% and 90% points. Its count includes its share of the bonds, so a formally empty shell has one too.", "Energies are from the valence-band top, and states are counted down to −17 eV. A shell may have gaps between its marks, so its centre is a mean and needn't be a level. Weight in a distant band can pull a mark far out, and the centre too.", "The shares of the highest filled and the lowest empty state are means over any states that are degenerate with them. Those within 0.3 eV can differ, since a flatter band nearby can outweigh that state.", "The rest of the states lies in shells that aren't named, such as most elements' outer s, or in no orbital, as between the atoms. Most metals' empty p shells aren't projected on, so their neighbours' counts and shares take in part of that weight.", "The d shell of Tb is wide enough to take in part of the neighbours' states, so its weight in the filled states can be too high.", "These states are calculated without spin–orbit coupling, which would split Br 4p and Se 4p.", "The remaining notes are on the crystal's structure and ground state.", "Tb is calculated as trivalent, with its 4f electrons held in the core, so their moment and levels are left out. Its PAW file is pslibrary's, regenerated with an added f projector that was set by agreement with VASP.", "The gap in r²SCAN+rVV10 is usually too narrow, but the 4f levels that are left out, above all Pr's and Tb's, can really lie inside a wide gap, and make the real one narrower still."], "structure": {"origin_choice": 2, "cell": {"a": 4.126, "b": 5.637, "c": 7.937}, "sites": [["Tb", "2a", 0.25, 0.25, 0.1464], ["Se", "2b", 0.25, 0.75, 0.105], ["Br", "2b", 0.25, 0.75, 0.6118]], "relaxed_in": "r²SCAN+rVV10", "starting_structure": "a calculated one, made by putting other elements into a structure from the Materials Project or the Crystallography Open Database and relaxing it with the learned potential PET-OMat"}, "values": {"filled_shells": {"Tb 5d": {"electrons_per_atom": 1.8, "centre_eV": null, "lower_mark_eV": null, "upper_mark_eV": -0.9}, "Se 4p": {"electrons_per_atom": 4.7, "centre_eV": -1.47, "lower_mark_eV": -2.9, "upper_mark_eV": -0.5}, "Br 4p": {"electrons_per_atom": 5.4, "centre_eV": -2.17, "lower_mark_eV": -3.1, "upper_mark_eV": -1.0}}, "shares_within_0.3_eV_of_the_valence_band_top_percent": {"Se 4p": 77, "Br 4p": 16, "Tb 5d": 5, "the rest": 2}, "shares_within_0.3_eV_of_the_conduction_band_bottom_percent": {"Tb 5d": 80, "Se 4p": 8, "Br 4p": 5, "the rest": 6}, "shares_of_the_highest_filled_state_percent": {"Se 4p": 80, "Br 4p": 14, "Tb 5d": 6, "the rest": 1}, "shares_of_the_lowest_empty_state_percent": {"Tb 5d": 79, "Se 4p": 8, "Br 4p": 2, "the rest": 11}}, "ground_state": {"method": "r²SCAN+rVV10", "program": "our DFT code", "energy_above_hull_meV_per_atom": 8, "magnetic_order_without_4f_moments": "none"}, "notes_on_the_results": {"notes": ["Part of Tb 5d lies far down, among the s bands, which pull its lower mark down to −11.2 eV, and can pull its centre too, which comes out at −2.88 eV, so neither is given as a value."]}, "run_times": {"this_property": ["Our DFT code, r²SCAN+rVV10 single point with density of states (6 atoms, 120 k-points, 980-point k-mesh for the density of states): 25 s on 16 vCPUs (Intel Xeon)."]}}